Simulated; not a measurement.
{"material": "amorphous SiO₂/largely crystalline HfO₂ with an oxide layer of 50% Pm and 50% Zr, at 3.6×10¹⁴ cations/cm²", "family": "thinner and thicker dipole layers between amorphous silica and largely crystalline hafnia", "design": {"dopant": "Pm", "codopant": "Zr", "share": 50, "cations": 4}, "added_cations_1e14_per_cm2": {"Pm": 1.81, "Zr": 1.81}, "method": "Learned potentials made this structure. NEP89 quenched the two films, and PET-MAD relaxed them, and then, with every mass set to 25 u, melted the middle of the stack at 5000 K, held it at 3200 K for 4.5 ps, cooled it to 1400 K in 9 ps and then to 100 K, and relaxed it. r²SCAN in our DFT code at 500 eV (PAW, Γ point, dipole correction) then relaxed it for up to 12 steps, towards 0.12 eV/Å. Atoms tagged 0 stayed where the potentials put them, and those tagged 2 moved as one body. The undoped stacks' and crystalline oxides' values were calculated beforehand in our DFT code, with the same PAW files. A threshold shift is the vacuum step of a blank, which is the same stack with a layer of HfO₂, less this stack's. The learned potential is poor for open 4f shells, so it melted La in place of Pm, and only the DFT relaxation tells the two apart. There Pm is trivalent, with its 4f electrons held in the core, so their levels are left out of the gap. The blank's layer has as many cations as this one. What HSE06 adds to the blank is taken from a blank with eight. No cell was tested for whether bonds still join the silica to the hafnia.", "check_against_measurements": "At this dose the method failed its check. With La, Al and Y, mean shifts from the blank were 0.165 V off, where predicting no shift gives 0.166, though the three came out in the measured order. From the stack with no layer, which wasn't the check's zero, they were 0.05 V off. The measured values were interpolated or scaled from other doses, and the other elements and quantities are unchecked at this one. No measured shift was compared for Pm. No measured shift was compared for Zr.", "limits": "There is no silicon channel, gate metal or fixed charge, and the layer was put at the interface by hand. The potentials have no explicit long-range electrostatics. PET-MAD's energies favour large dipoles more than r²SCAN's do, so it probably exaggerates differences between layers. The slab's free faces can set its gap. The melt's height is fixed by an assumed volume for each oxide, which the added thickness mostly repeats.", "note": "This is one small glass. Its step scatters from glass to glass by 0.6 to 1.2 V, depending on the layer, so only the mean of many is a prediction. A state's shares are as our DFT code divides it among the atoms, and another division would give other shares.", "caution": "Some of these results are doubtful; see the notes after them.", "zero_of_the_shifts": "The blank only adds HfO₂ to HfO₂, which should shift nothing, yet its vacuum step lies 0.21 ± 0.05 V from that of the stack with no layer, for an unknown cause. So the zero of these shifts is unsure by about that much, and those from the blank were mostly more negative than the measured ones.", "threshold_shift_of_all_cells_V": {"mean": -0.258, "standard_error": 0.069, "cells": 127, "mean_from_the_stack_with_no_layer": -0.045}, "r2SCAN": {"vacuum_step_hafnia_less_silica_eV": -1.403, "slab_gap_eV": 3.53, "highest_filled_state_shares": {"O": 0.94, "Si": 0.02, "Hf": 0.02, "Zr": 0.0, "Pm": 0.01}, "lowest_empty_state_shares": {"O": 0.4, "Si": 0.0, "Hf": 0.58, "Zr": 0.02, "Pm": 0.0}, "threshold_shift_V": -0.303, "largest_force_left_eV_per_angstrom": 0.097, "dopants": {"Pm": {"effective_coordination_number": 5.4, "oxygen_bond_angstrom": 2.358, "share_of_its_oxygens_on_Si": 0.42, "share_of_its_oxygens_on_Hf": 0.75}, "Zr": {"effective_coordination_number": 4.96, "oxygen_bond_angstrom": 2.041, "share_of_its_oxygens_on_Si": 0.27, "share_of_its_oxygens_on_Hf": 0.82}}, "Si_O_Si_bridges": 44, "oxygens_on_one_Si": 8, "O_O_bonds": 0}, "structure_from_the_learned_potentials": {"cell_angstrom": [10.5, 10.5, 28.0], "elements": "O O O O O Si Si O Si Si Si Si O O O O O O Si O O O Si O Si Si O Si Si O O O O O O Si O O O O Si O O O O Si Si Si O O O Si Si Si O O O O O O O Si O O O Si O O Si Si O O Hf Hf O Hf Hf O Hf O O O O O Hf O O O O Hf O O Hf Hf Hf Hf Hf O Hf O O Hf Hf O O O O O O O O Hf O O Hf O Hf O O O O O Hf O O Hf O O O O O Hf O O O O Hf O Hf O O O Hf O Zr Zr O O O O Pm O Pm O O", "tags": "11100010101011010011110001001100010111001110101101010011110111000111000021212112221112111112212111112221211122222222222121111112212221112112122211111111111", "positions_angstrom": [[7.458, 0.594, 9.906], [1.22, 7.783, 9.814], [10.305, 8.798, 12.676], [3.056, 2.138, 5.314], [9.836, 2.84, 7.607], [6.588, 8.017, 8.563], [0.159, 8.552, 14.268], [6.633, 6.939, 7.359], [2.716, 8.242, 9.368], [5.746, 5.693, 6.871], [7.871, 3.502, 12.173], [9.728, 3.36, 6.052], [9.554, 9.649, 10.365], [3.467, 1.002, 10.526], [7.892, 8.933, 8.409], [0.465, 1.797, 9.747], [4.562, 0.267, 6.481], [6.863, 2.815, 7.547], [7.743, 6.503, 11.068], [2.987, 3.741, 10.571], [4.289, 2.486, 12.454], [6.698, 7.17, 9.956], [1.737, 2.535, 6.148], [1.404, 1.349, 7.224], [3.181, 6.99, 6.727], [0.312, 6.408, 9.952], [0.522, 5.616, 8.556], [4.098, 9.515, 7.348], [9.549, 9.967, 11.945], [3.283, 10.296, 12.861], [2.936, 9.624, 8.499], [5.341, 8.984, 8.237], [10.031, 4.957, 6.177], [10.4, 0.872, 12.198], [1.696, 6.51, 6.326], [0.033, 2.203, 11.245], [3.528, 8.723, 10.731], [7.447, 4.907, 11.436], [3.284, 7.019, 8.361], [5.412, 4.876, 8.233], [3.944, 10.178, 11.347], [1.108, 3.032, 12.141], [9.19, 3.066, 11.298], [1.871, 3.975, 6.916], [5.314, 2.798, 9.883], [6.883, 3.196, 5.952], [1.974, 4.376, 11.688], [4.028, 2.523, 10.859], [3.531, 8.483, 6.225], [1.813, 8.363, 14.244], [0.426, 2.668, 5.192], [3.106, 9.293, 14.232], [5.512, 3.273, 8.347], [0.095, 1.511, 8.179], [9.257, 6.634, 10.39], [7.48, 7.337, 12.418], [0.967, 5.444, 11.057], [9.937, 7.218, 14.68], [6.562, 4.777, 5.822], [5.55, 10.347, 11.594], [8.024, 10.342, 12.381], [8.565, 10.141, 9.188], [9.449, 0.382, 8.081], [4.343, 6.039, 6.147], [8.344, 2.953, 5.344], [6.953, 0.658, 11.456], [6.89, 2.189, 11.966], [2.639, 5.024, 12.962], [0.892, 5.282, 7.017], [4.426, 1.811, 6.105], [4.299, 2.592, 7.528], [5.72, 2.302, 5.257], [7.477, 1.764, 22.378], [0.36, 2.756, 18.554], [2.224, 0.621, 22.798], [0.334, 7.971, 18.656], [3.976, 1.771, 22.378], [5.758, 7.075, 18.541], [9.397, 0.065, 17.096], [2.221, 5.874, 22.806], [0.474, 3.024, 20.799], [9.224, 8.314, 22.747], [2.816, 0.096, 15.227], [7.103, 7.173, 15.615], [3.855, 2.819, 18.791], [5.729, 0.62, 22.801], [3.402, 5.47, 16.117], [10.244, 9.961, 14.997], [9.158, 1.642, 18.45], [7.582, 3.096, 18.614], [2.67, 2.814, 14.761], [0.472, 5.549, 20.991], [3.972, 7.024, 22.375], [2.321, 0.132, 17.535], [9.225, 9.682, 21.269], [3.901, 4.639, 14.431], [7.405, 8.205, 18.676], [5.653, 3.785, 19.098], [7.147, 2.528, 15.444], [6.676, 1.696, 17.454], [9.222, 5.872, 22.808], [0.474, 1.767, 22.378], [5.726, 9.685, 21.273], [4.08, 1.373, 17.408], [5.724, 5.876, 22.805], [9.25, 9.454, 19.119], [7.536, 9.559, 17.102], [2.371, 4.184, 19.001], [7.477, 0.299, 20.98], [5.724, 3.062, 22.753], [9.225, 3.059, 22.761], [2.223, 9.688, 21.269], [2.221, 8.315, 22.741], [0.473, 8.275, 20.788], [7.475, 7.021, 22.378], [0.473, 0.302, 20.983], [9.224, 4.431, 21.286], [7.484, 3.022, 20.799], [5.72, 8.317, 22.747], [2.34, 9.468, 19.193], [3.975, 8.276, 20.789], [0.711, 1.335, 16.919], [6.196, 7.422, 13.98], [0.52, 6.742, 17.046], [5.26, 3.193, 14.925], [5.678, 0.002, 17.076], [4.517, 8.546, 14.305], [7.479, 8.271, 20.791], [3.973, 5.548, 20.992], [0.525, 3.99, 16.973], [3.978, 0.302, 20.985], [5.724, 4.436, 21.283], [2.226, 3.062, 22.753], [5.703, 9.64, 19.115], [9.28, 4.115, 19.175], [7.643, 3.944, 16.766], [0.472, 7.023, 22.375], [3.972, 9.251, 17.135], [4.045, 8.044, 18.737], [9.223, 0.616, 22.799], [8.956, 7.014, 18.411], [7.476, 5.548, 20.992], [2.221, 4.435, 21.282], [3.976, 3.024, 20.796], [1.911, 5.446, 17.366], [4.129, 1.58, 14.27], [2.346, 6.927, 18.755], [2.125, 1.652, 18.966], [5.834, 0.709, 15.148], [0.596, 9.396, 17.328], [0.458, 1.813, 14.675], [5.343, 5.743, 13.724], [8.947, 5.923, 16.208], [8.09, 3.532, 13.789], [8.819, 1.454, 15.65]]}, "structure_after_r2SCAN": {"cell_angstrom": [10.5, 10.5, 28.0], "elements": "O O O O O Si Si O Si Si Si Si O O O O O O Si O O O Si O Si Si O Si Si O O O O O O Si O O O O Si O O O O Si Si Si O O O Si Si Si O O O O O O O Si O O O Si O O Si Si O O Hf Hf O Hf Hf O Hf O O O O O Hf O O O O Hf O O Hf Hf Hf Hf Hf O Hf O O Hf Hf O O O O O O O O Hf O O Hf O Hf O O O O O Hf O O Hf O O O O O Hf O O O O Hf O Hf O O O Hf O Zr Zr O O O O Pm O Pm O O", "tags": "11100010101011010011110001001100010111001110101101010011110111000111000021212112221112111112212111112221211122222222222121111112212221112112122211111111111", "positions_angstrom": [[7.541, 0.596, 9.913], [1.283, 7.768, 9.854], [10.531, 8.772, 12.549], [3.056, 2.138, 5.314], [9.836, 2.84, 7.607], [6.588, 8.017, 8.563], [0.438, 8.468, 14.118], [6.633, 6.939, 7.359], [2.757, 8.241, 9.374], [5.746, 5.693, 6.871], [8.002, 3.511, 12.059], [9.728, 3.36, 6.052], [9.636, 9.617, 10.316], [3.586, 0.992, 10.512], [7.892, 8.933, 8.409], [0.564, 1.772, 9.719], [4.562, 0.267, 6.481], [6.863, 2.815, 7.547], [7.814, 6.496, 11.014], [3.019, 3.693, 10.544], [4.429, 2.538, 12.432], [6.724, 7.178, 9.957], [1.737, 2.535, 6.148], [1.404, 1.349, 7.224], [3.181, 6.99, 6.727], [0.365, 6.401, 9.956], [0.522, 5.616, 8.556], [4.098, 9.515, 7.348], [9.688, 9.926, 11.894], [3.453, 10.273, 12.805], [2.936, 9.624, 8.499], [5.341, 8.984, 8.237], [10.031, 4.957, 6.177], [10.516, 0.85, 12.156], [1.696, 6.51, 6.326], [0.117, 2.186, 11.206], [3.647, 8.71, 10.689], [7.525, 4.891, 11.323], [3.284, 7.019, 8.361], [5.412, 4.876, 8.233], [4.087, 10.159, 11.291], [1.162, 3.017, 12.153], [9.269, 3.03, 11.14], [1.871, 3.975, 6.916], [5.387, 2.806, 9.882], [6.883, 3.196, 5.952], [2.037, 4.358, 11.672], [4.108, 2.521, 10.852], [3.531, 8.483, 6.225], [2.09, 8.278, 14.096], [0.426, 2.668, 5.192], [3.376, 9.216, 14.13], [5.512, 3.273, 8.347], [0.095, 1.511, 8.179], [9.31, 6.643, 10.332], [7.665, 7.332, 12.375], [1.008, 5.412, 11.053], [10.192, 7.149, 14.51], [6.562, 4.777, 5.822], [5.682, 10.334, 11.578], [8.169, 10.297, 12.362], [8.604, 10.115, 9.184], [9.449, 0.382, 8.081], [4.343, 6.039, 6.147], [8.344, 2.953, 5.344], [7.087, 0.636, 11.469], [7.024, 2.169, 11.979], [2.773, 4.99, 12.914], [0.892, 5.282, 7.017], [4.426, 1.811, 6.105], [4.299, 2.592, 7.528], [5.72, 2.302, 5.257], [7.945, 1.713, 22.139], [0.806, 2.738, 18.324], [2.692, 0.569, 22.558], [0.8, 7.953, 18.416], [4.444, 1.72, 22.138], [6.197, 7.029, 18.365], [9.826, 0.046, 16.883], [2.689, 5.823, 22.566], [0.942, 2.973, 20.56], [9.692, 8.262, 22.508], [3.103, 0.017, 15.134], [7.451, 6.985, 15.577], [4.314, 2.822, 18.542], [6.197, 0.569, 22.562], [3.84, 5.365, 15.908], [10.578, 9.894, 14.854], [9.603, 1.625, 18.241], [8.041, 3.08, 18.392], [2.995, 2.706, 14.692], [0.939, 5.498, 20.751], [4.44, 6.973, 22.136], [2.764, 0.126, 17.343], [9.692, 9.63, 21.029], [4.216, 4.516, 14.202], [7.844, 8.15, 18.429], [6.111, 3.77, 18.874], [7.556, 2.52, 15.251], [7.131, 1.673, 17.268], [9.69, 5.821, 22.569], [0.941, 1.716, 22.139], [6.193, 9.634, 21.033], [4.531, 1.373, 17.148], [6.192, 5.825, 22.565], [9.694, 9.407, 18.878], [7.981, 9.525, 16.864], [2.824, 4.167, 18.757], [7.944, 0.248, 20.741], [6.191, 3.011, 22.513], [9.693, 3.008, 22.521], [2.691, 9.636, 21.03], [2.689, 8.264, 22.502], [0.941, 8.224, 20.549], [7.942, 6.97, 22.138], [0.941, 0.251, 20.743], [9.692, 4.38, 21.046], [7.951, 2.97, 20.56], [6.188, 8.265, 22.508], [2.792, 9.419, 18.967], [4.443, 8.225, 20.55], [1.136, 1.32, 16.719], [6.474, 7.318, 13.984], [0.959, 6.749, 16.793], [5.608, 3.12, 14.792], [6.14, -0.019, 16.895], [4.801, 8.5, 14.176], [7.947, 8.22, 20.552], [4.441, 5.497, 20.753], [0.918, 4.006, 16.765], [4.445, 0.251, 20.746], [6.192, 4.385, 21.043], [2.694, 3.01, 22.513], [6.175, 9.597, 18.889], [9.745, 4.094, 18.942], [8.113, 3.93, 16.551], [0.94, 6.972, 22.135], [4.438, 9.243, 16.936], [4.494, 8.001, 18.51], [9.691, 0.564, 22.559], [9.403, 6.971, 18.174], [7.944, 5.497, 20.752], [2.689, 4.383, 21.042], [4.444, 2.973, 20.556], [2.329, 5.425, 17.124], [4.478, 1.497, 14.228], [2.797, 6.89, 18.51], [2.598, 1.645, 18.743], [6.255, 0.654, 14.965], [1.049, 9.398, 17.127], [0.886, 1.621, 14.478], [5.619, 5.678, 13.529], [9.386, 5.87, 16.111], [8.336, 3.596, 13.637], [9.268, 1.484, 15.425]]}, "notes_on_the_results": {"known_limit": "Where our DFT code holds a lanthanide's 4f shell in the core, it uses pslibrary's PAW files with an added f projector. That projector was set by agreement with VASP, so a repeat in VASP isn't wholly independent. "}, "run_times": ["melt and quench of 2 cells with the learned potential PET-MAD, 64 runs (155 atoms): 2,363 to 4,359 s each on 4 vCPUs (AMD EPYC, Intel Xeon).", "r²SCAN relaxation in our DFT code, 127 runs (155 atoms): 109 to 729 s each on 16 vCPUs (AMD EPYC, Intel Xeon).", "HSE06 single point in our DFT code, 4 runs (155 atoms): 402 to 594 s each on 16 vCPUs (AMD EPYC)."]}